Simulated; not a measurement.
{"property": "XPS core-level shifts at a defect", "host": "β-Ga₂O₃", "formula": "Ga2O3", "space_group": "C2/m", "defect": "Zr on a site of Ga", "symbol": "Zr_Ga(+1)", "charge": 1, "series": ["Core-level shifts of the host's atoms around a guest on a site of Ga in β-Ga₂O₃"], "method": "Every value is calculated by DFT, and not measured, in the plane-wave PAW program VASP 6.6.1. The cell has 170 sites, on a lattice from r²SCAN in our DFT code, with one mean-value k-point, a cutoff of 410 eV, a finer grid for the density than usual and the PAW files Ga_d_GW, O and Zr_sv. The start is the lowest state of this charge in an earlier search of many sites, shapes and spins, in r²SCAN and HSE06. Its relaxation is in the meta-GGA r²SCAN, as a closed shell. That state's bonds, charges and core levels are used to choose at most three atoms, within 5.5 Å of the defect. On that structure, r²SCAN, the screened hybrid HSE06 and the GGA PBEsol give each one's binding energy as the difference of two total energies (ΔSCF), without and with a whole core hole. Its electron leaves the cell, the valence electrons relax, and the atoms and the other core electrons are held. The hole has no spin, and there is no spin–orbit coupling. Such an energy holds a constant of the PAW file, so only its shift is given, from a reference in the same supercell. Our own code aligns each cell with the perfect one by its far atoms' core levels, and takes out the potential of a charged defect's images, as Kumagai and Oba's point charges (Phys. Rev. B 89, 195205) in the crystal's calculated static permittivity. Bader charges are from critic2, with the smooth valence density summed in the whole density's basins, so they can differ from all-electron ones. The warm-ups start from neutral atoms' density, which in a charged cell draws a harmless warning from VASP's mixer (BRMIX).", "definitions": "A positive shift is to a higher binding energy. It's that between two peaks of one sample, with one Fermi level, in the limit of few defects. A defect that moves the Fermi level also moves all the peaks together, which isn't counted. A charged defect's own potential is counted, with no screening by free carriers or by a nearby defect of the other sign. The initial-state part is from the Kohn–Sham core level in the ground state, and the screening part is the rest, which is negative where the electrons screen the hole better than at the reference. The final state is the one that an SCF with a closed shell reached, and there are no satellites, widths or intensities. Few atoms lie beside a dilute defect, so a shift doesn't show that its peak could be seen. A small v is a vacancy.", "lab_check": "This method missed its lab check, whose mark was a mean miss of 25%. On 36 shifts of a host's atom with one or two known bonds changed, r²SCAN's mean miss was 0.63 eV, or 56% of the measured shifts' mean size (59% in HSE06 and 52% in PBEsol). Of the 34 that were measured at 0.3 eV or more, it gave 33 the right sign and 1 almost no shift, but it gave the smaller shift of Si–H in silicon the wrong sign. All are lines of O, C, Si, Ge or As, so no metal's line was checked, and none was measured at a lone defect in a bulk crystal. They are of the same bond at a surface, at an interface or in a film, where its strain, screening and charge differ. Our shift was too large in 13 of the 14 where our defect was charged (mostly O–H), and too small in 15 of the 22 where it was neutral. On 6 shifts between two forms of a guest, mostly in heavily doped or implanted samples, r²SCAN's mean miss was 2.55 eV (89%), with every sign right. Most of that miss is from two shifts in SiO₂ between forms of opposite charge, which it made about 2.5 times too large.", "known_error": "In our tests in r²SCAN, a cell about twice as large moved 35 shifts at 16 charged defects by a mean 0.02 eV (1.5% of their mean size) and at most 0.08, and 12 shifts at 6 neutral ones by a mean 0.04 eV (6%) and at most 0.15, at a deep defect in silicon. A cutoff of 600 eV with harder PAW files for the light elements moved 20 shifts by a mean 0.01 eV (0.7%). Like atoms' core levels in the perfect cells differ by up to 0.04 eV, and mostly by under 0.01, so a shift of under 0.1 eV means little. Searching 61 defects again, with three times the random moves, found a lower state at 7 of their 183 stable charges (4%).", "notes": ["Zr's own line isn't given, as this defect is the reference for Zr's other forms in this crystal."], "lines": [{"line": "O 1s", "atom": "O2", "which": "the O whose bonds the defect changes most, or one of several such, which is on or near a site of its own, 2.0 Å from the nearest part of the defect", "neighbours_in_r²SCAN": "2 Ga at 1.86 to 1.98 Å and 1 Zr at 2.02 Å", "Bader_charge_in_r²SCAN_e": -1.3, "against": "the line of O on the same kind of site in the perfect crystal", "shift_eV": {"r²SCAN": 0.63, "HSE06": 0.65, "PBEsol": 0.59}, "shift_from_the_mean_line_of_all_its_sites_eV": {"r²SCAN": 0.41, "HSE06": 0.42, "PBEsol": 0.37}, "agreement_between_methods": "The three methods agree on the sign. They span 0.06 eV, or 10% of their mean size.", "parts_in_r²SCAN_eV": {"initial_state": 0.69, "screening": -0.06}, "alignment_and_images_included_in_r²SCAN_eV": 0.37, "reference_sites_in_r²SCAN": [{"share": 0.33, "neighbours": "4 Ga at 1.87 to 2.08 Å", "Bader_charge_e": -1.31, "shift_from_the_mean_eV": 0.1}, {"share": 0.33, "neighbours": "3 Ga at 1.84 to 1.94 Å", "Bader_charge_e": -1.3, "shift_from_the_mean_eV": 0.12}, {"is_this_atom's": true, "share": 0.33, "neighbours": "3 Ga at 1.84 to 1.94 Å", "Bader_charge_e": -1.3, "shift_from_the_mean_eV": -0.22}]}, {"line": "Ga 2p", "atom": "Ga14", "which": "of the Ga at and around the defect, the one with the largest initial-state shift, which is on or near a site of its own, 3.3 Å from the nearest part of the defect", "neighbours_in_r²SCAN": "4 O at 1.82 to 1.86 Å", "Bader_charge_in_r²SCAN_e": 1.92, "against": "the line of Ga on the same kind of site in the perfect crystal", "shift_eV": {"r²SCAN": 0.49, "HSE06": 0.49, "PBEsol": 0.47}, "shift_from_the_mean_line_of_all_its_sites_eV": {"r²SCAN": 0.53, "HSE06": 0.53, "PBEsol": 0.54}, "agreement_between_methods": "The three methods agree on the sign. They span 0.02 eV, or 4% of their mean size.", "parts_in_r²SCAN_eV": {"initial_state": 0.5, "screening": -0.01}, "alignment_and_images_included_in_r²SCAN_eV": 0.37, "reference_sites_in_r²SCAN": [{"is_this_atom's": true, "share": 0.5, "neighbours": "4 O at 1.84 to 1.87 Å", "Bader_charge_e": 1.91, "shift_from_the_mean_eV": 0.04}, {"share": 0.5, "neighbours": "6 O at 1.94 to 2.08 Å", "Bader_charge_e": 2.0, "shift_from_the_mean_eV": -0.04}]}], "structure_in_r²SCAN": {"shape": "One Zr lies on a 6-fold site of Ga, with 6 O at 2.02 to 2.18 Å. The site of Ga that holds Zr is of kind 2 of 2, which has 6 O at 1.94 to 2.07 Å in the perfect crystal.", "largest_force_eV_per_Å": 0.03, "triplet_above_the_closed_shell_at_this_structure_and_k_point_eV": 3.65, "nearest_and_most_shifted_atoms": {"columns": "atom, x, y and z (Å from the defect's middle), Bader charge (e), and initial-state shift (eV; Ga 2p and O 1s) from its own site in the perfect crystal, or for one of the defect's own atoms from its reference", "rows": ["Zr1 0.000 0.000 0.000 +2.68 –", "O2 0.370 -1.629 -1.136 -1.30 +0.69", "O3 0.369 1.630 -1.136 -1.30 +0.69", "O4 -2.017 0.001 -0.263 -1.31 +0.63", "O5 1.977 0.001 0.785 -1.34 +0.37", "O6 -0.152 -1.551 1.524 -1.33 +0.40", "O7 -0.155 1.553 1.524 -1.33 +0.40", "Ga8 -0.002 3.127 0.111 +2.00 +0.47", "Ga9 0.004 -3.127 0.113 +2.00 +0.47", "Ga10 1.761 1.543 2.218 +2.00 +0.40", "Ga11 1.766 -1.547 2.220 +2.00 +0.40", "O12 -1.089 0.000 -3.057 -1.30 +0.56", "Ga13 -0.118 -1.561 -2.929 +1.92 +0.50", "Ga14 -0.116 1.560 -2.930 +1.92 +0.50", "Ga15 3.330 0.001 -0.528 +1.90 +0.35", "Ga16 -2.982 -1.563 -0.543 +1.92 +0.42"]}, "primitive_cell_Å": ["0.0000 3.0398 0.0000", "-1.3888 0.0000 5.6410", "6.1283 -1.5199 0.0022"], "supercell_matrix": [[-2, -2, -1], [-4, 1, 0], [1, -1, -2]], "nearest_image_Å": 12.6}, "run_times": ["r²SCAN relaxation in VASP, with core levels and a triplet's single point (170 atoms): 1,705 s on 16 vCPUs (Intel Xeon).", "r²SCAN relaxation of the perfect cell in VASP, with core levels (170 atoms): 1,010 s on 16 vCPUs (AMD EPYC).", "r²SCAN single point in VASP, and its Bader charges in critic2, 2 runs (170 atoms): 614 to 638 s each on 16 vCPUs (AMD EPYC).", "r²SCAN single points without a core hole and with each, in VASP, from a semilocal warm-up, 3 runs (170 atoms): 1,105 to 2,180 s each on 16 vCPUs (AMD EPYC).", "HSE06 single point without a core hole, in VASP, from a semilocal warm-up, 2 runs (170 atoms): 2,408 to 3,447 s each on 16 vCPUs (AMD EPYC).", "HSE06 single point with a core hole, in VASP, from a semilocal warm-up, 7 runs (170 atoms): 2,048 to 3,178 s each on 16 vCPUs (AMD EPYC, Intel Xeon).", "PBEsol single points without a core hole and with each, in VASP, from a semilocal warm-up, 3 runs (170 atoms): 679 to 742 s each on 16 vCPUs (AMD EPYC, Intel Xeon).", "PBEsol single point without a core hole, in VASP, from a semilocal warm-up (170 atoms): 371 s on 16 vCPUs (AMD EPYC)."]}